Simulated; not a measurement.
{"formula": "Sr2Sn(OH)8", "space_group": "P2_1/c", "property": "Bader charges", "method": {"name": "r²SCAN+rVV10, with Bader's analysis of the density", "program": "our DFT code", "known_error": "In our tests on over 100 crystals, our DFT code's and VASP's mean charges of an element differed by 0.01 e in the median, and by about 0.3 e at most, in perchlorates, where our DFT code's match a calculation with all the electrons."}, "notes": ["Sites are numbered by element in the order of the structure's list, and are given only where an element's atoms differ by 0.05 e or more.", "A Bader charge is not an oxidation state: in a salt it's usually smaller, and in an alloy it also counts how the atoms share the space.", "Our own script averages the atoms' charges, and gives any maximum of the density on a bond between two like atoms of a non-metal or metalloid to those atoms.", "The values leave out spin–orbit coupling.", "The remaining notes are on the crystal's structure and ground state.", "The gap in r²SCAN+rVV10 is typically 20 to 30% too narrow, by our tests."], "caution": "The crystal's structure or ground state is in some doubt; see the notes after the results.", "structure": {"cell": {"a": 6.816, "b": 10.601, "c": 5.824, "beta": 115.85}, "sites": [["Sr", "4e", 0.2915, 0.1187, 0.6463], ["Sn", "2a", 0, 0, 0], ["O", "4e", 0.0901, 0.1775, 0.9252], ["O", "4e", 0.1021, 0.5726, 0.2418], ["O", "4e", 0.3058, 0.5203, 0.7881], ["O", "4e", 0.4356, 0.7347, 0.4409], ["H", "4e", 0.0417, 0.7237, 0.6792], ["H", "4e", 0.2221, 0.6327, 0.3383], ["H", "4e", 0.3267, 0.6082, 0.8518], ["H", "4e", 0.5738, 0.2098, 0.2237]], "relaxed_in": "r²SCAN+rVV10", "starting_structure": "a calculated one from the Materials Project"}, "values": {"mean_charges_e": {"Sr": 1.67, "Sn": 2.58, "O": -1.32, "H": 0.58}, "charges_of_unlike_sites_e": {"H1": 0.58, "H2": 0.61, "H3": 0.6, "H4": 0.55}, "mean_basin_volumes_Å3": {"Sr": 17.2, "Sn": 9.8, "O": 16.1, "H": 2.1}}, "ground_state": {"method": "r²SCAN+rVV10", "program": "our DFT code", "energy_above_hull_meV_per_atom": 38, "magnetic_order": "none"}, "notes_on_the_results": {"notes": ["The remaining notes are on the crystal's structure and ground state.", "The crystal's relaxation moved far from the starting structure.", "The crystal lies 38 meV per atom above another structure of this formula, a measured one (COD 1522227) in space group P2_1/c too but with its atoms arranged differently."]}, "run_times": {"this_property": ["Our DFT code, r²SCAN+rVV10 single point with Bader charges (38 atoms, 108 k-points): 21 s on 16 vCPUs (AMD EPYC)."]}}